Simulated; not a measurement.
{"formula": "C5H12BrNO", "space_group": "P2_1/m", "property": "refractive index and optical absorption", "method": {"name": "r²SCAN+rVV10 by independent particles, moved to HSE06's gap, without excitons, local fields, phonons or spin–orbit coupling", "program": "dft", "known_error": "In our tests on three crystals of molecules or rare-gas atoms the refractive index was 6 to 9% too high, partly because their relaxed cells are denser than the measured ones."}, "notes": ["The onsets rest on HSE06's gap, which is too narrow in such crystals, and leave out excitons, which lower a real edge and so take back much of that error, or reverse it. In our two tests, that gap lay 0.3 and 0.4 eV above the measured edge of absorption.", "The remaining notes are on the crystal's structure and ground state.", "In a crystal of molecules, the gap in r²SCAN+rVV10 was typically 35 to 45% narrower than by G₀W₀ in our tests."], "caution": "Some of these results are doubtful; see the notes after them.", "structure": {"cell": {"a": 7.216, "b": 7.213, "c": 7.3, "beta": 92.77}, "sites": [["C", "2e", 0.0567, 0.25, 0.197], ["C", "4f", 0.2399, 0.5795, 0.8255], ["C", "4f", 0.442, 0.5891, 0.7799], ["H", "2e", 0.0627, 0.25, 0.0481], ["H", "2e", 0.8547, 0.25, 0.3872], ["H", "4f", 0.1216, 0.1254, 0.2548], ["H", "4f", 0.1694, 0.0393, 0.7608], ["H", "4f", 0.2246, 0.5752, 0.9737], ["H", "4f", 0.4545, 0.5908, 0.6305], ["H", "4f", 0.4842, 0.5321, 0.1654], ["O", "2e", 0.4715, 0.25, 0.1418], ["N", "2e", 0.8586, 0.25, 0.2431], ["Br", "2e", 0.8411, 0.25, 0.6794]], "relaxed_in": "r²SCAN+rVV10", "starting_structure": "a measured one from the Crystallography Open Database"}, "values": {"refractive_index_at_long_wavelengths": 1.6, "electronic_permittivity": 2.55, "refractive_index_at_589_nm": 1.61, "refractive_index_at_589_nm_by_polarisation": {"at 5° from a": 1.59, "along b": 1.61, "nearly perpendicular to the ab plane": 1.63}, "birefringence_at_long_wavelengths": 0.035, "birefringence_at_589_nm": 0.038, "abbe_number": 51, "onset_of_direct_absorption_at_1_per_μm_eV": 6.36, "onset_above_band_gap_eV": 0.06, "onset_of_direct_absorption_at_10_per_μm_eV": 6.49, "direct_absorption_at_589_nm_per_μm": 0, "efficiency_of_an_ideal_solar_cell_0.5_μm_thick_by_direct_absorption_percent": 0.0}, "ground_state": {"method": "r²SCAN+rVV10", "program": "dft", "energy_above_hull_meV_per_atom": 155, "magnetic_order": "none"}, "notes_on_the_results": {"notes": ["Every transition is moved up by 0.84 eV, which makes the least direct gap 6.36 eV, as in HSE06. The band gap in HSE06 is 6.30 eV, and without phonons nothing is absorbed between the two.", "The transition across r²SCAN+rVV10's least direct gap, at Γ, is weak: its Kane energy 2|p|²/m is 0.73 eV, as a mean over polarisations. The first transition at that point whose mean Kane energy is 1 eV or more lies 0.10 eV higher.", "The polarisations' onsets lie close together: their spread, from where one reaches 1 per μm to where all do, is 0.06 eV.", "Up to 13 eV, the mean ε₂, smoothed by 0.1 eV, has peaks of 2.1 at 8.1 eV and 2.0 at 9.5 eV.", "Spin–orbit coupling, which is left out, narrows the least direct gap by 0.10 eV, and may move the onsets by as much.", "The remaining notes are on the crystal's structure and ground state.", "Its volume ends 5% smaller than in the measured structure from which it began. The calculation leaves out thermal and zero-point expansion."]}, "run_times": {"this_property": ["HSE06 single point with band energies (40 atoms, 3×3×3 k-mesh, bands at 8 k-points): 22 s on 16 vCPUs (AMD EPYC).", "r²SCAN+rVV10 single point with independent-particle optics (40 atoms, 48 k-points, 12-point k-mesh for the optics, 150 bands, k·p interpolation between the k-points): 27 s on 16 vCPUs (Intel Xeon).", "r²SCAN+rVV10 single point with independent-particle optics (40 atoms, 48 k-points, 1 k-point for the optics, 69 empty bands): 12 s on 16 vCPUs (AMD EPYC).", "Together these used 16 vCPU-minutes."]}}